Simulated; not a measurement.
{"formula": "W2MoSe4S2", "space_group": "P3m1", "property": "refractive index and optical absorption", "method": {"name": "r²SCAN with spin–orbit coupling, by independent particles, with the shift that would give HSE06's gap without the coupling, and without excitons, local fields or phonons", "program": "dft", "known_error": "In our tests it missed 15 measured gaps of compounds of Tl, Pb or Bi by 0.4 eV on average, mostly too low, and eight refractive indices were 4% too high."}, "notes": ["Each transition is smeared by 0.1 eV, which limits how well an onset is placed.", "Local fields would lower the index and the absorption most for light polarised perpendicular to its layers. In our tests on four layered semiconductors, that index less the one within the layers was 0.2 to 0.6 too high, so a large birefringence may be half the real one, and a small one many times too small or of the wrong sign.", "The onsets share the error of HSE06's gap. In our tests on 150 semiconductors to which it gave 1 to 4 eV, HSE06 missed the measured gap by 0.3 eV on average, and was up to about 1 eV too narrow in ionic ones.", "The remaining notes are on the crystal's structure and ground state.", "With spin–orbit coupling a gap in r²SCAN+rVV10 is usually too narrow, so it needn't be nearer the real one than the gap without."], "caution": "Some of these results are doubtful; see the notes after them.", "structure": {"cell": {"a": 3.254, "c": 19.984}, "sites": [["W", "1a", 0, 0, 0], ["W", "1b", "1/3", "2/3", 0.32], ["Mo", "1a", 0, 0, 0.6505], ["Se", "1a", 0, 0, 0.2358], ["Se", "1a", 0, 0, 0.4042], ["Se", "1b", "1/3", "2/3", 0.5667], ["Se", "1b", "1/3", "2/3", 0.7344], ["S", "1b", "1/3", "2/3", 0.0768], ["S", "1b", "1/3", "2/3", 0.9232]], "relaxed_in": "r²SCAN+rVV10", "starting_structure": "a calculated one from the Alexandria database"}, "values": {"refractive_index_at_long_wavelengths": 3.42, "electronic_permittivity": 11.7, "refractive_index_at_589_nm": 4.2, "refractive_index_at_589_nm_by_polarisation": {"across c": 4.63, "along c": 3.17}, "birefringence_at_long_wavelengths": 0.75, "birefringence_at_589_nm": 1.46, "abbe_number": null, "onset_of_direct_absorption_at_1_per_μm_eV": 1.67, "onset_above_band_gap_eV": 0.76, "onset_of_direct_absorption_at_10_per_μm_eV": 2.17, "direct_absorption_at_589_nm_per_μm": 7.9, "efficiency_of_an_ideal_solar_cell_0.5_μm_thick_by_direct_absorption_percent": 13.6}, "ground_state": {"method": "r²SCAN+rVV10", "program": "dft", "energy_above_hull_meV_per_atom": 21, "magnetic_order": "none"}, "notes_on_the_results": {"notes": ["Every transition is moved up by 0.28 eV, which without the coupling would make the least direct gap 1.16 eV, as in HSE06. The coupling narrows r²SCAN's least direct gap by 0.25 eV, to 0.63 eV, which the shift makes 0.91 eV. The band gap is taken as 0.91 eV too, since the change in r²SCAN's would leave the one in HSE06 at 0.95 eV, above that direct gap.", "Direct absorption that is under 1 per μm, but can still matter in a thick piece, begins at the least direct gap of 0.91 eV.", "Some polarisation reaches 1 per μm at 1.65 eV, and at 2.36 eV all of them do, a spread of 0.71 eV. By axis, it is first reached at 1.65 eV across c and 2.36 eV along c.", "Up to 8 eV, the mean ε₂, smoothed, has peaks of 14 at 3.5 eV and 13 at 5.2 eV.", "Light of 589 nm lies above the direct gap, so the index there is the real part of a complex one, which we haven't tested and which can change fast with the wavelength. The mean index rises by 0.3181 from 656 to 486 nm, for an Abbe number of 10.1, which doesn't count, since the crystal absorbs at or near those wavelengths.", "Sunlight (AM1.5G) offers 52.1 mA/cm² above the band gap of 0.91 eV, of which a film 500 nm thick on a mirror, with no reflection at its front, absorbs 24.5. With only the radiative loss of a perfect absorber with that gap, a film's efficiency would be 13.6%.", "Without the coupling, by the same functional and shift, absorption would reach 1 per μm at 1.86 eV, which is 0.76 eV above its band gap of 1.10 eV; the spread between polarisations would be 0.69 eV; at 589 nm the absorption would be 8.8 per μm and the index 4.24; a film's efficiency would be 13.8%.", "The remaining notes are on the crystal's structure and ground state.", "At its size, the gap in r²SCAN+rVV10 is typically 20 to 40% too narrow, by our tests, and can be under half the real one."]}, "run_times": {"this_property": ["r²SCAN single point, 2 runs (9 atoms): 11 s (98 k-points) and 17 s (288 k-points) on 4 vCPUs (AMD EPYC).", "r²SCAN single point with band energies, 3 runs (9 atoms, 144 k-points): from 11 s (bands at 9 k-points) to 30 s (bands at 105 k-points) on 4 vCPUs (AMD EPYC), summing to 59 s.", "HSE06 single point with band energies (9 atoms, 144 k-points, bands at 3 k-points): 59 s on 16 vCPUs (AMD EPYC).", "HSE06 single point (9 atoms, 144 k-points): 68 s on 16 vCPUs (AMD EPYC).", "r²SCAN+SOC single point with band energies (9 atoms, 144 k-points, with a search for the band edges over many further k-points): 26 s on 16 vCPUs (AMD EPYC).", "r²SCAN+SOC single point with independent-particle optics (9 atoms, 288 k-points, 7,776-point k-mesh for the optics, 102 empty bands): 18 min on 32 vCPUs (AMD EPYC).", "r²SCAN single point with independent-particle optics (9 atoms, 288 k-points, 7,776-point k-mesh for the optics, 51 empty bands): 4.0 min on 16 vCPUs (AMD EPYC).", "r²SCAN single point with independent-particle optics (9 atoms, 225 k-points, 51 empty bands): 3.0 min on 4 vCPUs (AMD EPYC).", "Together these used 12 vCPU-hours."]}}